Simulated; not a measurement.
{"formula": "C7H7MnN7O", "space_group": "Cc", "property": "orbital make-up of the electronic states", "method": {"name": "r²SCAN+rVV10, with Löwdin's projections of the states", "program": "our DFT code", "known_error": "In our tests on 61 crystals, our DFT code and VASP agreed within 0.05 eV on a centre and 1 point on a share nine times in ten, but another choice of orbitals often changes a share by 10 to 60% of itself, and typically moves a centre by 0.1 eV, or by 0.3 for an early metal's d and 0.7 for a metal's p."}, "notes": ["Our DFT code projects the states on free atoms' orbitals, made orthogonal by Löwdin's method, and our own script averages over energy, so counts and shares are approximate.", "A shell's centre is the mean energy of the middle 80% of its filled states, over all its element's atoms, and its marks are the means around their 10% and 90% points. Its count includes its share of the bonds, so a formally empty shell has one too.", "What a shell has below the lowest energy that is counted, as in the 2s bands of N, O and F, is left out, so its count can be short.", "Energies are from the valence-band top, and states are counted down to −12 eV. A shell may have gaps between its marks, so its centre is a mean and needn't be a level. Weight in a distant band can pull a mark far out, and the centre too.", "The shares of the highest filled and the lowest empty state are means over any states that are degenerate with them. Those within 0.3 eV can differ, since a flatter band nearby can outweigh that state.", "The rest of the states lies in shells that aren't named, such as most elements' outer s, or in no orbital, as between the atoms. Most metals' empty p shells aren't projected on, so their neighbours' counts and shares take in part of that weight.", "The remaining notes are on the crystal's structure and ground state.", "r²SCAN makes azides too stable beside N₂. So an azide can seem stable though the real one would release energy by giving off N₂.", "Without a U, the gap in r²SCAN+rVV10 of a compound with moments on an open d shell can be several times too narrow.", "r²SCAN+rVV10 can choose the wrong magnetic order, or give one to a crystal that really has none."], "structure": {"cell": {"a": 11.218, "b": 11.21, "c": 8.487, "beta": 115.63}, "sites": [["Mn", "4a", 0.0006, 0.173, 0.002], ["C", "4a", 0.0941, 0.3964, 0.5924], ["C", "4a", 0.1395, 0.4866, 0.521], ["C", "4a", 0.1601, 0.2878, 0.6313], ["C", "4a", 0.2498, 0.4656, 0.4904], ["C", "4a", 0.2698, 0.2742, 0.597], ["C", "4a", 0.3127, 0.0624, 0.7222], ["C", "4a", 0.35, 0.1632, 0.6388], ["O", "4a", 0.4473, 0.1585, 0.6073], ["N", "4a", 0.0471, 0.0594, 0.3421], ["N", "4a", 0.1018, 0.1153, 0.2762], ["N", "4a", 0.1893, 0.2243, 0.0212], ["N", "4a", 0.2949, 0.2356, 0.1372], ["N", "4a", 0.3133, 0.3617, 0.5265], ["N", "4a", 0.4026, 0.2456, 0.2479], ["N", "4a", 0.4929, 0.5062, 0.4112], ["H", "4a", 0.0097, 0.4102, 0.6204], ["H", "4a", 0.0921, 0.4271, 0.9907], ["H", "4a", 0.1269, 0.2164, 0.6884], ["H", "4a", 0.2143, 0.0285, 0.637], ["H", "4a", 0.2899, 0.466, 0.9366], ["H", "4a", 0.3055, 0.0927, 0.8403], ["H", "4a", 0.3843, -0.0096, 0.7548]], "relaxed_in": "r²SCAN+rVV10", "starting_structure": "a measured one from the Crystallography Open Database"}, "values": {"filled_shells": {"Mn 3d": {"electrons_per_atom": 5.2, "centre_eV": -1.97, "lower_mark_eV": -5.1, "upper_mark_eV": -0.1}, "C 2p": {"electrons_per_atom": 2.5, "centre_eV": -6.07, "lower_mark_eV": -9.1, "upper_mark_eV": -2.9}, "O 2p": {"electrons_per_atom": 4.6, "centre_eV": -5.43, "lower_mark_eV": -8.9, "upper_mark_eV": -2.5}, "N 2p": {"electrons_per_atom": 3.3, "centre_eV": -5.46, "lower_mark_eV": -8.4, "upper_mark_eV": -1.4}, "H 1s": {"electrons_per_atom": 0.6, "centre_eV": -6.57, "lower_mark_eV": -9.4, "upper_mark_eV": -4.7}}, "shares_within_0.3_eV_of_the_valence_band_top_percent": {"Mn 3d": 52, "N 2p": 36, "O 2p": 3, "C 2p": 2, "the rest": 7}, "shares_within_0.3_eV_of_the_conduction_band_bottom_percent": {"C 2p": 61, "O 2p": 16, "N 2p": 15, "H 1s": 3, "Mn 3d": 2, "the rest": 3}, "shares_of_the_highest_filled_state_percent": {"Mn 3d": 50, "N 2p": 39, "C 2p": 2, "H 1s": 1, "the rest": 8}, "shares_of_the_lowest_empty_state_percent": {"C 2p": 61, "N 2p": 16, "O 2p": 15, "H 1s": 2, "Mn 3d": 2, "the rest": 3}}, "ground_state": {"method": "r²SCAN+rVV10", "program": "our DFT code", "energy_above_hull_meV_per_atom": 319, "magnetic_order": "antiferromagnetic"}, "run_times": {"this_property": ["Our DFT code, r²SCAN+rVV10 single point with density of states (46 atoms, 4×4×4 k-mesh, 8×8×8 k-mesh for the density of states, spin-polarised): 14 min on 16 vCPUs (AMD EPYC)."]}}